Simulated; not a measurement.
{"title": "C in place of N, by its depth in GaN(000-1)-2×2 with Ga adatoms", "sort": "surface segregation", "process": "epitaxy on GaN from the vapour, or its doping, pretreatment or contamination", "equation": "C (deep) + N (shallow) → C (shallow) + N (deep)", "surface": "GaN(000-1)-2×2 with Ga adatoms: the face that ends in N, with one adatom over a hollow and one rest atom in each 2×2 unit. It is clean.", "series": [{"series": "surface segregation, as the face changes (dopant: C; its sublattice: anion sites; crystal: GaN; cover: none)", "what_changes": "the face", "here": "(000-1)-2×2 with metal adatoms"}, {"series": "surface segregation, as the dopant changes (its sublattice: anion sites; crystal: GaN; face: (000-1)-2×2 with metal adatoms; cover: none)", "what_changes": "the dopant", "here": "C"}], "method": {"slab": "The slab has 10 atomic layers, and was built at the bulk's r²SCAN+rVV10 lattice constants. Its lowest two layers are held, as is the underside's ending of H on three dangling bonds in four and NH₃ on the fourth. The top's reconstruction and cover were chosen, and weren't tested against others. The dopant was relaxed from the lattice's sites. No other form, such as an interstitial, was searched for. For this record DFT relaxed all but the 45 held atoms of the slab's 144 (Ga₆₃CH₁₈N₆₂), in a periodic cell of 11.01 by 11.01 Å at 120° (1.05 nm²) that is 27.5 Å high.", "dft": "Plane-wave PAW DFT in our DFT code, with a cutoff of 510 eV (around which the plane waves fade out), a 2×2 mesh of k-points shifted from Γ by 0.5 and 0.5 of a step, Gaussian smearing of 0.02 eV and a dipole correction. Structures were converged on r²SCAN+rVV10's own forces, to 0.03 eV/Å unless a doubt says otherwise, by our optimiser, in which a learned potential only chooses the next point. Each energy is then a single point with a search for lower electronic states, magnetic ones included. The values in HSE06-D3(BJ), rev-vdW-DF2 and RPBE are such single points on r²SCAN+rVV10's structures, and not those methods' own minima or saddles. RPBE has no dispersion term, so can put a state that dispersion binds, as it does a large adsorbed molecule, far too high.", "search": "Each slab was relaxed by DFT from the built lattice, with no search for rebuilt forms, so a lower form may exist.", "warnings": "The optimiser's points go through the program's interface for dynamics, which can warn of a trajectory's energy whenever the search jumps to an unrelated structure. A real change of electronic state at a given structure shows against its single point, and is then listed as a doubt."}, "known_errors": ["This sort of step missed our check against measurements. Against 6 measured segregation enthalpies on Si(001) and Ge(001), r²SCAN+rVV10 was off by 0.29 eV on average (53% of their mean size), and too low in 4. On the same structures the error was 0.30 eV (53%) in HSE06-D3(BJ), 0.26 eV (47%) in rev-vdW-DF2, 0.28 eV (51%) in RPBE. Of 9 differences over 0.3 eV between those cases, r²SCAN+rVV10 had the right sign in 8, and was off by 0.39 eV (72%) on average. The references are all one laboratory's, from growth that may not have reached equilibrium, and no compound was checked.", "On our structures, mostly of non-metals, VASP's single points repeated 133 of r²SCAN+rVV10's barriers to 0.008 eV on average (1% of their mean size), and 159 reaction energies to 0.012 eV (1%). A finer k-mesh moved such values by under 0.01 eV on average (under 1%), and by 0.17 eV at most.", "Segregation energies can depend more on the k-mesh than that average, where the dopant gives a carrier. A dopant can also give its carrier to the surface's own states, and its energy then needn't have levelled off by the deep reference's layer.", "Energies are electronic ones, extrapolated to no smearing, with no zero-point, thermal or entropy terms and no spin–orbit coupling. They hold for this slab and coverage, and the slab's size wasn't varied for this case."], "doubts": ["This thin slab has an unscreened field from the crystal's polarisation, which a thick film lacks. It shifts a charged dopant's energy with depth, so these values aren't a thick film's."], "values": [{"quantity": "segregation energy to the top atomic layer (a site that bears an adatom)", "definition": "The neutral slab's energy with the C atom there, less that with it in the fifth atomic layer, so it's negative where the shallower site is favoured. There is one C atom to 105 Å² of the face, so neither state is the dilute bulk's. Where a layer has several such sites, the lowest counts.", "eV": {"r²SCAN+rVV10": -0.78, "HSE06-D3(BJ)": -0.95, "rev-vdW-DF2": -0.6, "RPBE": -0.6}, "agreement": "The slab's 3 methods with dispersion agree on the sign, and span 0.35 eV, or 45% of r²SCAN+rVV10's value. RPBE, without dispersion, has the same sign as r²SCAN+rVV10."}, {"quantity": "segregation energy to the top atomic layer (a threefold site)", "definition": "As for the value before, at this site.", "eV": {"r²SCAN+rVV10": -0.62, "HSE06-D3(BJ)": -0.82, "rev-vdW-DF2": -0.34, "RPBE": -0.31}, "agreement": "The slab's 3 methods with dispersion agree on the sign, and span 0.48 eV, or 77% of r²SCAN+rVV10's value. RPBE, without dispersion, has the same sign as r²SCAN+rVV10."}, {"quantity": "segregation energy to the third atomic layer", "definition": "As for the value before, at this site.", "eV": {"r²SCAN+rVV10": -0.32, "HSE06-D3(BJ)": -0.37, "rev-vdW-DF2": -0.3, "RPBE": -0.31}, "agreement": "The slab's 3 methods with dispersion agree on the sign, and span 0.07 eV, or 22% of r²SCAN+rVV10's value. RPBE, without dispersion, has the same sign as r²SCAN+rVV10."}], "states": {"about": "All of these are r²SCAN+rVV10's, unless a key names another method. An atom's number is its place in the cell, and a bonded neighbour is any atom within about 1.3 times the sum of the covalent radii, which at a saddle can be a mere contact. Atoms' moments are Hirshfeld's. A slab's gap and edges are those of the whole thin slab at its k-points, surface states and underside included, so they aren't the material's own. Those points omit Γ, so they can overstate even the slab's gap, and serve only to compare states. The dipole is the whole cell's, and is positive where its positive end is on top.", "each": [{"state": "C in the top atomic layer (a site that bears an adatom)", "formula": "Ga₆₃CH₁₈N₆₂", "forms_relaxed_by_dft": 1, "bonded_neighbours_Å": {"C5": "Ga15 1.96, Ga143 1.98, Ga18 1.98, Ga19 2.01"}, "bader_charges_e": {"C5": -1.52}, "moments_muB": {"cell": 1.0, "N4": 0.68}, "gap_eV": {"r²SCAN+rVV10": 0.51, "HSE06-D3(BJ)": 1.36}, "band_edges_from_the_vacuum_eV": {"r²SCAN+rVV10": {"highest_filled": -4.9, "lowest_empty": -4.39}, "HSE06-D3(BJ)": {"highest_filled": -5.1, "lowest_empty": -3.75}}, "dipole_e_Å": -0.18, "positions_Å": "C5 1.88 3.25 19.41; Ga15 0.92 1.59 19.03; Ga18 3.66 3.18 18.55; Ga19 0.82 4.76 18.61; Ga143 2.72 4.77 20.35"}, {"state": "C in the top atomic layer (a threefold site)", "formula": "Ga₆₃CH₁₈N₆₂", "forms_relaxed_by_dft": 1, "bonded_neighbours_Å": {"C4": "Ga18 1.88, Ga13 1.88, Ga16 1.88"}, "bader_charges_e": {"C4": -1.32}, "moments_muB": {"cell": 1.0, "C4": 0.68}, "gap_eV": {"r²SCAN+rVV10": 1.09, "HSE06-D3(BJ)": 1.74}, "band_edges_from_the_vacuum_eV": {"r²SCAN+rVV10": {"highest_filled": -4.82, "lowest_empty": -3.73}, "HSE06-D3(BJ)": {"highest_filled": -4.99, "lowest_empty": -3.25}}, "dipole_e_Å": -0.13, "positions_Å": "C4 4.59 1.59 19.15; Ga13 3.69 0.05 18.54; Ga16 6.37 1.59 18.54; Ga18 3.69 3.13 18.54"}, {"state": "C in the third atomic layer", "formula": "Ga₆₃CH₁₈N₆₂", "forms_relaxed_by_dft": 2, "bonded_neighbours_Å": {"C27": "Ga37 1.99, Ga41 2.04, Ga15 2.07, Ga39 2.07"}, "bader_charges_e": {"C27": -1.43}, "moments_muB": {"cell": 1.0, "C27": 0.38}, "gap_eV": {"r²SCAN+rVV10": 0.31, "HSE06-D3(BJ)": 0.99}, "band_edges_from_the_vacuum_eV": {"r²SCAN+rVV10": {"highest_filled": -5.0, "lowest_empty": -4.68}, "HSE06-D3(BJ)": {"highest_filled": -5.18, "lowest_empty": -4.19}}, "dipole_e_Å": -0.22, "positions_Å": "Ga15 0.92 1.59 19.00; C27 0.94 1.57 16.94; Ga37 1.81 0.00 16.07; Ga39 -0.91 1.62 16.02; Ga41 1.79 3.19 16.04"}, {"state": "C in the fifth atomic layer", "formula": "Ga₆₃CH₁₈N₆₂", "forms_relaxed_by_dft": 2, "bonded_neighbours_Å": {"C53": "Ga67 1.96, Ga41 1.97, Ga66 1.98, Ga63 1.99"}, "bader_charges_e": {"C53": -1.49}, "moments_muB": {"cell": 1.0, "C53": 0.34}, "gap_eV": {"r²SCAN+rVV10": 0.4, "HSE06-D3(BJ)": 1.02}, "band_edges_from_the_vacuum_eV": {"r²SCAN+rVV10": {"highest_filled": -4.87, "lowest_empty": -4.47}, "HSE06-D3(BJ)": {"highest_filled": -5.04, "lowest_empty": -4.02}}, "dipole_e_Å": -0.17, "positions_Å": "Ga41 1.75 3.14 16.10; C53 1.81 3.18 14.13; Ga63 0.94 1.54 13.45; Ga66 3.66 3.16 13.41; Ga67 0.93 4.79 13.47"}]}, "run_times": ["r²SCAN+rVV10 relaxation in our DFT code, with the learned potential PET-MAD choosing the steps, 6 runs (144 atoms): 718 to 3,470 s each on 16 vCPUs (AMD EPYC, AMD EPYC 9755, Intel Xeon).", "r²SCAN+rVV10 single point in our DFT code, with a search for lower electronic states, 6 runs (144 atoms): 182 to 540 s each on 16 vCPUs (AMD EPYC, Intel Xeon).", "rev-vdW-DF2 single point in our DFT code, with a search for lower electronic states, 4 runs (144 atoms): 239 to 673 s each on 16 vCPUs (AMD EPYC, AMD EPYC 9755, Intel Xeon).", "RPBE single point in our DFT code, with a search for lower electronic states, 4 runs (144 atoms): 235 to 348 s each on 16 vCPUs (AMD EPYC, AMD EPYC 9755, Intel Xeon).", "HSE06-D3(BJ) single point in our DFT code, with a search for lower electronic states, 4 runs (144 atoms): 720 to 1,700 s each on 32 vCPUs (AMD EPYC 9755, Intel Xeon)."]}